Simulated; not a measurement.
{"series": "Cu(111) | about 7.5 N atoms per nm² | another conductor", "what_changes": "that conductor, and with it the match of the lattices", "about": "These values are gathered from the members' own records, and the series may have further members that aren't given here. A pair of members is compared in the methods that have both. The methods disagree on it if two put it in opposite orders, each by more than any stated margin, and it's otherwise too close to tell if one is within that margin. Signs are counted likewise. A percentage is null where the mean size is within the margin. Agreement between methods doesn't show that they're right.", "quantities": [{"quantity": "the specific resistance at 300 K, in fΩ m²", "methods_and_checks": [{"for": ["Cu(111)", "Mo(110)", "Ru(0001)", "W(110)"], "about": "Landauer transmission at zero bias between perfect leads, by plane-wave DFT, with every method on one structure. The value is 1/G − (1/G₁ + 1/G₂)/2, where G₁ and G₂ are the ballistic conductances of the two leads alone. A join with foreign atoms is in the lowest form that was found with the conductors' faces free to rearrange, and not as a process would leave it. Leads of one conductor are aligned or twinned, so their clean join has no ordinary grain boundary and little or no resistance, whereas two conductors' has its own. Its values can differ twofold between nearly tied forms, or between repeats. This method missed its lab check. On sharp joins of 27 pairs of elemental metals, the main method differed from the resistances measured in cold, mostly sputtered multilayers by a factor of 1.8 on average, with 16 too high, and several off by over threefold. A magnet counted by a quarter of the sum of its two spins' resistances. Without the 4 pairs that mix most in those samples the mean factor was 1.6. Where two pairs' measurements differ by over 75%, it ordered them rightly 83% of the time. Through a layer of h-BN it was many orders of magnitude under the one measurement, whose transferred sheet may not have been in clean contact. We found no usable measurement for a conducting liner, a residue or a compound's join."}, {"for": ["Co(0001)"], "about": "Landauer transmission at zero bias between perfect leads, by plane-wave DFT, with every method on one structure. The value is 1/G − (1/G₁ + 1/G₂)/2, where G₁ and G₂ are the ballistic conductances of the two leads alone. In a magnet each spin's resistance is found alone, and the two are combined in parallel. A join with foreign atoms is in the lowest form that was found with the conductors' faces free to rearrange, and not as a process would leave it. Leads of one conductor are aligned or twinned, so their clean join has no ordinary grain boundary and little or no resistance, whereas two conductors' has its own. Its values can differ twofold between nearly tied forms, or between repeats. This method missed its lab check. On sharp joins of 27 pairs of elemental metals, the main method differed from the resistances measured in cold, mostly sputtered multilayers by a factor of 1.8 on average, with 16 too high, and several off by over threefold. A magnet counted by a quarter of the sum of its two spins' resistances. Without the 4 pairs that mix most in those samples the mean factor was 1.6. Where two pairs' measurements differ by over 75%, it ordered them rightly 83% of the time. Through a layer of h-BN it was many orders of magnitude under the one measurement, whose transferred sheet may not have been in clean contact. We found no usable measurement for a conducting liner, a residue or a compound's join."}], "members": [{"member": "Cu(111)", "note": "It has 7.5 per nm². From the bottom up, the repeat's layers of atoms around the N are 12 Cu / 12 Cu / 2 N / 12 Cu / 3 N / 12 Cu / 12 Cu, with 2.1, 1.1, 1.1, 1.2, 1.2 and 2.1 Å between their mean heights. The plane there that the fewest bonds between the leads' atoms cross has 47% as many as in the lower crystal, counting a bond as fading from 2.6 to 2.91 Å. Other forms, in r²SCAN: 1.59 (0.02 J/m² higher) and 1.39 (0.04 J/m² higher).", "r²SCAN": 1.45, "PBEsol": 1.42, "LAK": 1.49}, {"member": "Co(0001)"}, {"member": "Mo(110)", "note": "It has 7.8 per nm². 11:14 cells of Mo:Cu, with their closest rows 4° apart and strains of up to 1.7%. From the bottom up, the repeat's layers of atoms around the N are 11 Mo / 11 Mo / 2 N / 10 Mo + 3 N / 1 N / 14 Cu / 14 Cu, with 2.2, 1.4, 0.9, 1.1, 1.3 and 2.1 Å between their mean heights. The plane there that the fewest bonds between the leads' atoms cross has 67% as many as in the lower crystal, counting a bond as fading from 2.77 to 3.09 Å. Other forms, in r²SCAN: 1.08 (0.01 J/m² higher) and 1.1 (0.02 J/m² higher).", "r²SCAN": 1.07, "PBEsol": 1.04, "LAK": 1.11}, {"member": "Ru(0001)", "note": "It has 6.8 per nm². 13:12 cells of Cu:Ru, with their closest rows 16° apart and strains of up to 1.4%. From the bottom up, the repeat's layers of atoms around the N are 13 Cu / 13 Cu / 5 N / 12 Ru / 12 Ru, with 2.1, 1.4, 1.2 and 2.2 Å between their mean heights. The plane there that the fewest bonds between the leads' atoms cross has 36% as many as in the lower crystal, counting a bond as fading from 2.72 to 3.04 Å. Other forms, in r²SCAN: 1.15 (0.01 J/m² higher) and 1.12 (0.01 J/m² higher).", "r²SCAN": 1.13, "PBEsol": 1.12, "LAK": 1.16}, {"member": "W(110)", "note": "It has 7.0 per nm². 14:18 cells of W:Cu, with their closest rows 6° apart and strains of up to 1.3%. From the bottom up, the repeat's layers of atoms around the N are 14 W / 14 W / 7 N / 18 Cu / 18 Cu, with 2.2, 1.2, 1.4 and 2.1 Å between their mean heights. The plane there that the fewest bonds between the leads' atoms cross has 87% as many as in the lower crystal, counting a bond as fading from 2.82 to 3.15 Å. Other forms, in r²SCAN: 1.74 (0.02 J/m² higher) and 1.79 (0.03 J/m² higher).", "r²SCAN": 1.7, "PBEsol": 1.59, "LAK": 1.83, "PBEsol+SOC": 1.8}]}, {"quantity": "the least work of separation that was found, with the foreign atoms free to take either face, in J/m²", "methods_and_checks": ["Plane-wave DFT, at 0 K, with the other methods as single points. A join with foreign atoms is in the lowest form that was found with the conductors' faces free to rearrange, and not as a process would leave it. Leads of one conductor are aligned or twinned, so their clean join has no ordinary grain boundary and little or no resistance, whereas two conductors' has its own. Its values can differ twofold between nearly tied forms, or between repeats. The work of separation is the least that was found for a cut at the join, with the foreign atoms free to take any place on either face, so a fast crack may need more. The leads' atoms only relax after each such move, though that can rebuild a face. None comes from or goes to the bulk on parting, so the faces keep any vacancies of the join. Works of adhesion missed our lab check, on 12 similar pairs, nearly all with Cu. Clean cells at 0 K differed from the measurements, most of which were made hot, by 99% of their size on average (10 too high)."], "members": [{"member": "Cu(111)", "note": "It has 7.5 per nm². From the bottom up, the repeat's layers of atoms around the N are 12 Cu / 12 Cu / 2 N / 12 Cu / 3 N / 12 Cu / 12 Cu, with 2.1, 1.1, 1.1, 1.2, 1.2 and 2.1 Å between their mean heights. The plane there that the fewest bonds between the leads' atoms cross has 47% as many as in the lower crystal, counting a bond as fading from 2.6 to 2.91 Å. On parting, 9 Cu of the leads moved by over 1 Å (up to 2.1), and the work includes whatever that rebuilding gains.", "r²SCAN": 2.31, "PBEsol": 2.48, "RPBE": 1.54}, {"member": "Co(0001)"}, {"member": "Mo(110)", "note": "It has 7.8 per nm². 11:14 cells of Mo:Cu, with their closest rows 4° apart and strains of up to 1.7%. From the bottom up, the repeat's layers of atoms around the N are 11 Mo / 11 Mo / 2 N / 10 Mo + 3 N / 1 N / 14 Cu / 14 Cu, with 2.2, 1.4, 0.9, 1.1, 1.3 and 2.1 Å between their mean heights. The plane there that the fewest bonds between the leads' atoms cross has 67% as many as in the lower crystal, counting a bond as fading from 2.77 to 3.09 Å.", "r²SCAN": 2.03, "PBEsol": 2.33, "RPBE": 1.33}, {"member": "Ru(0001)", "note": "It has 6.8 per nm². 13:12 cells of Cu:Ru, with their closest rows 16° apart and strains of up to 1.4%. From the bottom up, the repeat's layers of atoms around the N are 13 Cu / 13 Cu / 5 N / 12 Ru / 12 Ru, with 2.1, 1.4, 1.2 and 2.2 Å between their mean heights. The plane there that the fewest bonds between the leads' atoms cross has 36% as many as in the lower crystal, counting a bond as fading from 2.72 to 3.04 Å.", "r²SCAN": 2.15, "PBEsol": 2.3, "RPBE": 1.29}, {"member": "W(110)", "note": "It has 7.0 per nm². 14:18 cells of W:Cu, with their closest rows 6° apart and strains of up to 1.3%. From the bottom up, the repeat's layers of atoms around the N are 14 W / 14 W / 7 N / 18 Cu / 18 Cu, with 2.2, 1.2, 1.4 and 2.1 Å between their mean heights. The plane there that the fewest bonds between the leads' atoms cross has 87% as many as in the lower crystal, counting a bond as fading from 2.82 to 3.15 Å.", "r²SCAN": 1.96, "PBEsol": 2.15, "RPBE": 1.16}]}]}